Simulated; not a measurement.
{"material": "amorphous SiO₂/largely crystalline HfO₂ with an oxide layer of 75% Pr and 25% Sr", "family": "dipole layers between amorphous silica and largely crystalline hafnia", "design": {"dopant": "Sr", "codopant": "Pr", "share": 75}, "added_cations_1e14_per_cm2": {"Pr": 5.44, "Sr": 1.81}, "method": "Learned potentials made this structure. NEP89 quenched the two films, and PET-MAD relaxed them, and then, with every mass set to 25 u, melted the middle of the stack at 5000 K, held it at 3200 K for 4.5 ps, cooled it to 1400 K in 9 ps and then to 100 K, and relaxed it. r²SCAN in our DFT code at 500 eV (PAW, Γ point, dipole correction) then relaxed it for up to 12 steps, towards 0.12 eV/Å. Atoms tagged 0 stayed where the potentials put them, and those tagged 2 moved as one body. The undoped stacks' and crystalline oxides' values were calculated beforehand in our DFT code, with the same PAW files. A threshold shift is the vacuum step of a blank, which is the same stack with a layer of HfO₂, less this stack's. The learned potential is poor for open 4f shells, so it melted La in place of Pr, and only the DFT relaxation tells the two apart. There Pr is trivalent, with its 4f electrons held in the core, so their levels are left out of the gap.", "check_against_measurements": "This method missed its check: for six elements, differences between mean shifts were 0.32 V off, where 0.25 was allowed and predicting no change gives 0.44. That supports a large change's direction, and not its size. The other quantities are unchecked. No measured shift was compared for Pr. Measured with Sr alone, in other stacks: the most negative of five caps of unknown dose (Kirsch et al., Applied Physics Letters, 2008), whose shifts were 0.25 to 0.6 V in size (Sivasubramani et al., VLSI Symposium 2007).", "limits": "There is no silicon channel, gate metal or fixed charge, and the layer was put at the interface by hand. The potentials have no explicit long-range electrostatics. PET-MAD's energies favour large dipoles more than r²SCAN's do, so it probably exaggerates differences between layers. The slab's free faces can set its gap. The melt's height is fixed by an assumed volume for each oxide, which the added thickness mostly repeats.", "note": "This is one small glass. Its step scatters from glass to glass by 0.6 to 1.2 V, depending on the layer, so only the mean of many is a prediction. A state's shares are as our DFT code divides it among the atoms, and another division would give other shares.", "caution": "Some of these results are doubtful; see the notes after them.", "zero_of_the_shifts": "The blank only adds HfO₂ to HfO₂, which should shift nothing, yet its vacuum step lies 0.26 ± 0.05 V from that of the stack with no layer, for an unknown cause. So the zero of these shifts is unsure by about that much, and those from the blank were mostly more negative than the measured ones.", "threshold_shift_of_all_cells_V": {"mean": -0.801, "standard_error": 0.067, "cells": 128, "mean_from_the_stack_with_no_layer": -0.536}, "r2SCAN": {"vacuum_step_hafnia_less_silica_eV": -1.571, "slab_gap_eV": 3.37, "highest_filled_state_shares": {"O": 0.95, "Si": 0.03, "Hf": 0.0, "Pr": 0.0, "Sr": 0.02}, "lowest_empty_state_shares": {"O": 0.49, "Si": 0.0, "Hf": 0.48, "Pr": 0.03, "Sr": 0.0}, "threshold_shift_V": -0.037, "largest_force_left_eV_per_angstrom": 0.111, "dopants": {"Pr": {"effective_coordination_number": 5.91, "oxygen_bond_angstrom": 2.441, "share_of_its_oxygens_on_Si": 0.54, "share_of_its_oxygens_on_Hf": 0.5}, "Sr": {"effective_coordination_number": 3.83, "oxygen_bond_angstrom": 2.44, "share_of_its_oxygens_on_Si": 0.62, "share_of_its_oxygens_on_Hf": 0.5}}, "Si_O_Si_bridges": 39, "oxygens_on_one_Si": 18, "O_O_bonds": 0}, "structure_from_the_learned_potentials": {"cell_angstrom": [10.5, 10.5, 29.0], "elements": "O O O Si O Si O Si O O O Si Si O Si O Si O O Si O O O Si Si O O O Si Si O Si O Si O Si O Si O Si O O Si O Si O O O O Si O O O O O O O O O O Si O Si O Si O O O O O Si O Hf Hf O Hf O O O O O O Hf O Hf Hf O Hf O Hf O O O O O Hf Hf Hf O O Hf O Hf O O O O Hf Hf O O O Hf O O O Hf O O Hf O O O Hf O O O O O O Hf O Hf O O O Hf O O Hf O O Hf O O O O O Pr O O Sr Pr Sr O Pr Pr Pr O O Pr O O", "tags": "1110100110100011111010010000001110010101011001001011010100111100100011102221121221221211112211121112121211212121221211222122212121112122121212211111111111111111111", "positions_angstrom": [[1.75, 7.129, 12.602], [5.908, 3.917, 11.387], [4.307, 0.604, 9.579], [3.048, 6.274, 8.278], [4.858, 7.265, 12.099], [3.704, 4.766, 5.813], [3.866, 1.414, 7.324], [5.498, 2.424, 11.929], [8.438, 10.021, 14.133], [5.513, 8.206, 5.198], [6.075, 1.23, 15.781], [8.765, 9.824, 6.131], [5.03, 0.634, 8.14], [2.208, 0.648, 5.374], [0.428, 7.702, 13.318], [6.283, 8.082, 9.938], [5.629, 7.12, 8.818], [7.037, 8.639, 12.448], [8.614, 1.575, 9.646], [8.962, 6.721, 6.322], [3.542, 2.097, 15.274], [8.94, 5.704, 7.602], [10.147, 10.12, 5.287], [4.903, 1.455, 14.662], [7.987, 1.631, 8.118], [7.657, 6.452, 5.352], [0.04, 3.918, 8.759], [5.44, 9.821, 7.249], [5.764, 9.775, 5.642], [8.961, 4.293, 8.398], [3.947, 2.247, 11.504], [6.322, 7.537, 11.51], [1.894, 0.55, 10.705], [3.611, 1.467, 5.723], [2.461, 5.691, 5.21], [5.552, 5.871, 15.504], [8.666, 0.412, 7.321], [8.177, 1.399, 11.243], [1.766, 6.825, 7.457], [3.073, 1.491, 10.289], [6.324, 6.992, 7.396], [8.037, 4.374, 9.737], [1.412, 4.056, 9.707], [6.371, 1.542, 8.19], [6.106, 6.777, 5.79], [8.758, 10.379, 11.465], [8.414, 3.063, 7.468], [5.112, 5.533, 5.387], [0.7, 9.086, 14.153], [1.471, 6.856, 5.848], [7.253, 6.179, 11.462], [9.649, 8.17, 12.386], [4.819, 0.511, 5.046], [2.436, 2.808, 9.459], [8.879, 8.308, 6.727], [5.654, 5.617, 9.486], [3.632, 4.993, 7.434], [3.628, 3.132, 5.401], [1.936, 4.438, 13.903], [1.268, 0.165, 16.232], [8.518, 9.322, 12.701], [4.201, 5.869, 14.555], [1.202, 9.896, 5.793], [1.726, 8.403, 5.313], [6.75, 4.972, 10.508], [1.096, 9.805, 7.397], [4.09, 7.516, 8.477], [7.354, 10.024, 5.314], [6.542, 1.365, 11.296], [2.38, 5.481, 9.571], [1.316, 9.141, 15.653], [10.402, 6.494, 5.58], [4.167, 9.395, 23.52], [9.424, 9.39, 23.532], [5.314, 0.642, 23.954], [3.183, 9.356, 19.807], [4.77, 5.595, 18.896], [0.387, 2.39, 22.135], [9.499, 3.921, 19.449], [5.639, 5.894, 22.134], [5.31, 4.145, 23.949], [8.888, 4.142, 15.69], [4.163, 5.892, 23.519], [8.169, 2.39, 21.949], [1.639, 2.211, 15.776], [1.505, 0.642, 22.417], [7.392, 2.563, 18.104], [0.631, 7.523, 18.502], [2.161, 4.141, 20.232], [8.478, 5.872, 19.745], [0.39, 9.392, 22.136], [8.165, 5.894, 21.948], [1.709, 7.549, 20.313], [9.853, 5.962, 17.992], [4.658, 2.854, 18.731], [1.499, 7.641, 22.413], [6.05, 4.18, 18.236], [3.029, 2.303, 19.78], [5.78, 4.477, 16.281], [2.873, 0.647, 23.892], [0.683, 0.635, 18.349], [0.067, 7.636, 23.947], [3.063, 5.954, 19.843], [5.309, 7.642, 23.95], [7.062, 4.152, 20.245], [1.58, 0.786, 20.249], [8.128, 0.642, 23.91], [5.637, 7.562, 18.564], [4.164, 2.392, 23.521], [4.15, 0.593, 19.955], [2.912, 5.888, 21.93], [9.422, 0.513, 19.411], [1.501, 4.14, 22.414], [2.918, 9.403, 21.932], [7.022, 0.63, 20.273], [5.645, 9.395, 22.14], [8.308, 2.321, 19.844], [7.01, 7.58, 20.298], [2.87, 4.143, 23.888], [9.421, 2.388, 23.531], [0.384, 5.889, 22.131], [5.235, 7.091, 16.596], [8.124, 7.643, 23.905], [6.755, 4.143, 22.431], [0.066, 4.139, 23.949], [1.205, 4.032, 16.585], [2.917, 2.39, 21.931], [2.735, 8.382, 15.55], [2.87, 7.644, 23.882], [0.205, 2.214, 14.435], [8.168, 9.361, 19.844], [7.254, 5.975, 18.207], [9.419, 5.888, 23.53], [6.697, 6.557, 14.613], [8.123, 4.141, 23.905], [8.173, 9.4, 21.949], [9.893, 3.958, 17.333], [0.071, 0.639, 23.952], [9.501, 7.793, 19.732], [6.759, 0.643, 22.434], [4.268, 7.674, 20.136], [5.644, 2.392, 22.141], [6.754, 7.643, 22.432], [1.578, 9.352, 18.515], [2.123, 1.958, 17.984], [0.297, 8.207, 16.587], [1.046, 4.216, 11.262], [10.048, 1.926, 17.138], [10.285, 4.183, 13.229], [2.154, 6.314, 18.082], [4.435, 9.19, 18.173], [0.244, 10.072, 9.466], [5.65, 0.659, 18.08], [8.607, 6.938, 15.939], [10.412, 6.499, 14.312], [8.449, 1.707, 14.99], [3.17, 5.349, 12.236], [2.143, 5.982, 15.65], [5.607, 2.477, 13.545], [8.702, 2.4, 12.378], [4.819, 8.434, 14.286], [4.578, 0.069, 13.928], [7.133, 9.098, 18.176]]}, "structure_after_r2SCAN": {"cell_angstrom": [10.5, 10.5, 29.0], "elements": "O O O Si O Si O Si O O O Si Si O Si O Si O O Si O O O Si Si O O O Si Si O Si O Si O Si O Si O Si O O Si O Si O O O O Si O O O O O O O O O O Si O Si O Si O O O O O Si O Hf Hf O Hf O O O O O O Hf O Hf Hf O Hf O Hf O O O O O Hf Hf Hf O O Hf O Hf O O O O Hf Hf O O O Hf O O O Hf O O Hf O O O Hf O O O O O O Hf O Hf O O O Hf O O Hf O O Hf O O O O O Pr O O Sr Pr Sr O Pr Pr Pr O O Pr O O", "tags": "1110100110100011111010010000001110010101011001001011010100111100100011102221121221221211112211121112121211212121221211222122212121112122121212211111111111111111111", "positions_angstrom": [[1.769, 6.935, 12.472], [5.914, 3.938, 11.377], [4.293, 0.598, 9.572], [3.048, 6.274, 8.278], [4.86, 7.203, 11.98], [3.704, 4.766, 5.813], [3.866, 1.414, 7.324], [5.512, 2.419, 11.856], [8.539, 9.842, 14.105], [5.513, 8.206, 5.198], [6.155, 0.97, 15.555], [8.765, 9.824, 6.131], [5.03, 0.634, 8.14], [2.208, 0.648, 5.374], [0.442, 7.58, 13.114], [6.318, 8.092, 9.893], [5.628, 7.122, 8.808], [7.036, 8.622, 12.399], [8.642, 1.564, 9.632], [8.962, 6.721, 6.322], [3.669, 1.881, 15.19], [8.94, 5.704, 7.602], [10.147, 10.12, 5.287], [4.983, 1.287, 14.469], [7.987, 1.631, 8.118], [7.657, 6.452, 5.352], [0.04, 3.918, 8.759], [5.44, 9.821, 7.249], [5.764, 9.775, 5.642], [8.961, 4.293, 8.398], [3.945, 2.331, 11.431], [6.339, 7.52, 11.451], [1.874, 0.606, 10.704], [3.611, 1.467, 5.723], [2.461, 5.691, 5.21], [5.52, 5.783, 15.249], [8.666, 0.412, 7.321], [8.158, 1.37, 11.206], [1.766, 6.825, 7.457], [3.064, 1.511, 10.252], [6.324, 6.992, 7.396], [8.037, 4.351, 9.731], [1.423, 4.038, 9.672], [6.371, 1.542, 8.19], [6.106, 6.777, 5.79], [8.754, 10.362, 11.452], [8.414, 3.063, 7.468], [5.112, 5.533, 5.387], [0.75, 8.994, 13.87], [1.471, 6.856, 5.848], [7.294, 6.186, 11.403], [9.643, 8.07, 12.209], [4.819, 0.511, 5.046], [2.443, 2.805, 9.376], [8.879, 8.308, 6.727], [5.657, 5.612, 9.463], [3.632, 4.993, 7.434], [3.628, 3.132, 5.401], [2.017, 4.05, 13.945], [1.262, 0.158, 15.928], [8.548, 9.239, 12.635], [4.153, 5.761, 14.318], [1.202, 9.896, 5.793], [1.726, 8.403, 5.313], [6.756, 4.977, 10.483], [1.096, 9.805, 7.397], [4.09, 7.516, 8.477], [7.354, 10.024, 5.314], [6.525, 1.359, 11.179], [2.388, 5.468, 9.567], [1.325, 9.131, 15.384], [10.402, 6.494, 5.58], [4.16, 9.32, 23.208], [9.416, 9.315, 23.22], [5.306, 0.567, 23.642], [3.165, 9.308, 19.493], [4.76, 5.525, 18.625], [0.38, 2.315, 21.823], [9.471, 3.878, 19.172], [5.632, 5.819, 21.823], [5.302, 4.07, 23.637], [8.913, 4.061, 15.382], [4.156, 5.816, 23.207], [8.162, 2.315, 21.637], [1.755, 2.332, 15.398], [1.497, 0.567, 22.105], [7.365, 2.476, 17.805], [0.616, 7.487, 18.221], [2.145, 4.08, 19.936], [8.454, 5.825, 19.442], [0.383, 9.317, 21.825], [8.158, 5.819, 21.636], [1.687, 7.476, 20.011], [9.831, 5.927, 17.696], [4.64, 2.776, 18.434], [1.492, 7.566, 22.101], [6.031, 4.104, 17.976], [2.998, 2.245, 19.466], [5.76, 4.395, 16.02], [2.866, 0.572, 23.58], [0.687, 0.603, 17.996], [0.059, 7.561, 23.635], [3.047, 5.889, 19.538], [5.302, 7.567, 23.638], [7.042, 4.077, 19.94], [1.568, 0.728, 19.928], [8.12, 0.567, 23.598], [5.611, 7.506, 18.283], [4.157, 2.316, 23.21], [4.125, 0.538, 19.677], [2.905, 5.813, 21.618], [9.423, 0.425, 19.114], [1.494, 4.065, 22.103], [2.911, 9.328, 21.62], [7.012, 0.568, 19.958], [5.637, 9.32, 21.828], [8.324, 2.238, 19.524], [6.992, 7.513, 19.993], [2.863, 4.068, 23.576], [9.414, 2.313, 23.22], [0.377, 5.814, 21.82], [5.165, 7.011, 16.32], [8.117, 7.568, 23.593], [6.748, 4.068, 22.119], [0.059, 4.064, 23.637], [1.195, 4.028, 16.407], [2.91, 2.315, 21.619], [2.743, 8.357, 15.313], [2.863, 7.569, 23.57], [0.196, 2.076, 14.233], [8.173, 9.305, 19.535], [7.238, 5.916, 17.901], [9.412, 5.813, 23.219], [6.66, 6.491, 14.372], [8.116, 4.066, 23.593], [8.166, 9.325, 21.637], [9.879, 3.925, 17.064], [0.064, 0.564, 23.64], [9.485, 7.737, 19.441], [6.752, 0.568, 22.122], [4.241, 7.612, 19.84], [5.636, 2.317, 21.829], [6.747, 7.568, 22.12], [1.564, 9.301, 18.212], [2.084, 1.958, 17.676], [0.303, 8.175, 16.302], [1.095, 4.151, 11.236], [9.935, 1.884, 16.93], [10.268, 4.038, 13.153], [2.139, 6.277, 17.782], [4.427, 9.131, 17.887], [0.235, 10.083, 9.464], [5.65, 0.606, 17.854], [8.564, 6.971, 15.698], [10.437, 6.39, 14.138], [8.472, 1.582, 14.925], [3.215, 5.164, 12.143], [2.105, 5.97, 15.43], [5.654, 2.437, 13.463], [8.639, 2.382, 12.346], [4.781, 8.353, 14.1], [4.656, 0.002, 13.584], [7.135, 9.036, 17.871]]}, "notes_on_the_results": {"known_limit": "Where our DFT code holds a lanthanide's 4f shell in the core, it uses pslibrary's PAW files with an added f projector. That projector was set by agreement with VASP, so a repeat in VASP isn't wholly independent. "}, "run_times": ["melt and quench of 2 cells with the learned potential PET-MAD, 64 runs (163 atoms): 2,326 to 5,967 s each on 4 vCPUs (AMD EPYC, Intel Xeon).", "r²SCAN relaxation in our DFT code, 128 runs (163 atoms): 181 to 1,067 s each on 16 vCPUs (AMD EPYC, Intel Xeon).", "HSE06 single point in our DFT code, 4 runs (163 atoms): 485 to 1,467 s each on 16 vCPUs (AMD EPYC, Intel Xeon)."]}